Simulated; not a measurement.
{"formula": "Pb2InNpBr8", "space_group": "P2/m", "property": "effective masses", "method": {"name": "r²SCAN+rVV10 without spin–orbit coupling or phonons, as the bare bands' conductivity masses, averaged over each edge's carriers at 300 K", "program": "The DFT code and BoltzTraP2 26.3.1", "known_error": "We have no test on magnets or on bands as narrow as its electrons', whose masses depend strongly on the functional, and whose real carriers often hop as small polarons."}, "notes": ["A carrier's mass is the harmonic mean over directions.", "The distance to the next band is the least at one k-point, among the states within 0.1 eV of the edge.", "The moments are held in their order, which a real crystal may have lost at 300 K. Another order, even of nearly the same energy, can halve or double a heavy mass.", "Values are capped at 50 mₑ. A heavier mass is only rough, and the interpolation's noise can make it far too light.", "In reality an actinide's 5f bands are much changed by spin–orbit coupling and by correlation, which are left out, so the figures for any edge that is made of them are only a rough guide.", "The remaining notes are on the crystal's structure and ground state.", "A partly filled 5f shell has several states in r²SCAN, and a calculation can end in one that is up to 0.1 eV per atom above the lowest, with another gap and another ranking of the magnetic orders.", "The ground state's moments on neptunium are the spins alone, without the orbital moments that spin–orbit coupling brings. The real moments on neptunium, and their order, may be quite different, or they may vanish.", "r²SCAN puts the filled 5f levels of neptunium too high and the empty ones too low, so the real gap may be much wider than r²SCAN's, as it was by 1.5 to 2 eV in our tests of three dioxides.", "With spin–orbit coupling a gap in r²SCAN+rVV10 is usually too narrow, so it needn't be nearer the real one than the gap without.", "r²SCAN+rVV10 can choose the wrong magnetic order, or give one to a crystal that really has none."], "caution": "The crystal's structure or ground state is in some doubt; see the notes after the results.", "values": {"electron_mass_mₑ": 45, "electron_masses_by_direction_mₑ": {"along b": 29, "at 4° from the normal to the bc plane": 40, "at 4° from c": "over 50"}, "electron_density_of_states_mass_mₑ": 12, "effective_density_of_conduction_states_at_300_K_per_cm3": 1.1e+21, "distance_to_the_next_conduction_band_of_its_spin_eV": 0.0, "hole_mass_mₑ": 2.6, "hole_masses_by_direction_mₑ": {"along b": 0.93, "at 19° from a": 27, "at 19° from the normal to the ab plane": "over 50"}, "hole_density_of_states_mass_mₑ": 4.4, "effective_density_of_valence_states_at_300_K_per_cm3": 2.3e+20, "distance_to_the_next_valence_band_of_its_spin_eV": 0.07}, "structure": {"cell": {"a": 6.79, "b": 9.159, "c": 7.097, "beta": 90.81}, "sites": [["Pb", "2i", 0, 0.2452, 0], ["In", "1g", 0.5, 0, 0.5], ["Np", "1h", 0.5, 0.5, 0.5], ["Br", "2m", 0.2435, 0, 0.87], ["Br", "2n", 0.2646, 0.5, 0.8423], ["Br", "4o", 0.2456, 0.2719, 0.3569]], "relaxed_in": "r²SCAN+rVV10", "starting_structure": "a calculated one from the Alexandria database"}, "ground_state": {"method": "r²SCAN+rVV10", "program": "dft", "energy_above_hull_meV_per_atom": 84, "magnetic_order": "antiferromagnetic", "kind_of_order_is_decided_in_this_method": false}, "notes_on_the_results": {"notes": ["Electrons: 28.6 mₑ along b, 40.0 at 4° from the normal to the bc plane and 160 at 4° from c, with a harmonic mean of 45.2. Their density-of-states mass, with all bands and valleys, is 12.1 mₑ. At the edge's own wavevector, the next band of its spin lies 0.06 eV higher. Among the states within 0.1 eV of the edge, that vertical distance falls to zero.", "Holes: 0.93 mₑ along b, 27.3 at 19° from a and 51 at 19° from the normal to the ab plane, with a harmonic mean of 2.64. Their density-of-states mass, with all bands and valleys, is 4.43 mₑ. At the edge's own wavevector, the next band of its spin lies 0.17 eV lower. Among the states within 0.1 eV of the edge, that vertical distance falls to about 0.07 eV.", "The magnetic cell is twice as large as the crystal's primitive cell. That folds the bands, so the next band can be the same one, brought from another wavevector.", "The remaining notes are on the crystal's structure and ground state.", "The magnetic order is undecided, since the orders that were compared may have ended in different structures or states.", "Against the structure on which the magnetic orders were first compared, the lowest one's relaxation strains the crystal by up to 1.5%."]}, "run_times": {"this_property": ["r²SCAN+rVV10 single point with band energies, 6 runs (24 atoms, 56 k-points, spin-polarised): from 1.8 min (bands at 1 k-point) to 11 min (bands at 320 k-points) on 16 vCPUs (Intel Xeon), summing to 37 min.", "BoltzTraP2, band interpolation and Boltzmann transport (24 atoms, 20 bands, 428 irreducible k-points): 4 s on 4 vCPUs (AMD EPYC).", "Together these used 9.8 vCPU-hours."]}}